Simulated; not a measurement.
{"formula": "Zn(HF)2(AsF6)2", "space_group": "P-1", "property": "electric field gradients and quadrupole couplings", "method": {"name": "r²SCAN+rVV10", "program": "dft", "known_error": "In our tests on 74 crystals, 83 quadrupole couplings of various elements lay typically 10% from the measured ones, and within 25% four times in five, though small ones can be far off."}, "notes": ["The gradients are for atoms at rest. Vzz is the tensor's principal value of largest size. A coupling is the size of eQVzz/h, for the isotope's tabulated quadrupole moment Q (Stone, IAEA, INDC(NDS)-0833, 2021). A site's number counts its element's sites in the structure's order.", "Our tests had no ²H.", "The remaining notes are on the crystal's structure and ground state.", "The gap of a halide in r²SCAN+rVV10 is typically 25 to 35% too narrow, by our tests."], "structure": {"cell": {"a": 4.603, "b": 6.621, "c": 7.446, "alpha": 88.03, "beta": 86.88, "gamma": 77.85}, "sites": [["Zn", "1a", 0, 0, 0], ["As", "2i", 0.4049, 0.2722, 0.2766], ["H", "2i", 0.0256, 0.3546, 0.8371], ["F", "2i", 0.1562, 0.3052, 0.4541], ["F", "2i", 0.126, 0.211, 0.8317], ["F", "2i", 0.1394, 0.4253, 0.137], ["F", "2i", 0.2608, 0.0581, 0.2038], ["F", "2i", 0.355, 0.7734, 0.9266], ["F", "2i", 0.327, 0.8904, 0.6112], ["F", "2i", 0.4575, 0.5132, 0.6898]], "relaxed_in": "r²SCAN+rVV10", "starting_structure": "a guess, made by putting other elements into another crystal's structure, and relaxing or resizing it with learned potentials"}, "values": {"sites": {"Zn": {"Vzz_1e21_V_per_m2": -2.36, "asymmetry": 0.62, "isotope": "67Zn", "quadrupole_coupling_size_MHz": 6.98, "highest_NQR_line_MHz": 1.97}, "As": {"Vzz_1e21_V_per_m2": 2.92, "asymmetry": 0.62, "Vzz_axis": "at 51° to its shortest bond (to F)", "isotope": "75As", "quadrupole_coupling_size_MHz": 21.9, "highest_NQR_line_MHz": 11.6}, "H": {"Vzz_1e21_V_per_m2": 3.07, "asymmetry": 0.02, "isotope": "2H", "quadrupole_coupling_size_MHz": 0.212, "highest_NQR_line_MHz": 0.16}, "F1": {"Vzz_1e21_V_per_m2": 21.8, "asymmetry": 0.01}, "F2": {"Vzz_1e21_V_per_m2": 20.5, "asymmetry": 0.34}, "F3": {"Vzz_1e21_V_per_m2": 18.5, "asymmetry": 0.24}, "F4": {"Vzz_1e21_V_per_m2": 19.2, "asymmetry": 0.2}, "F5": {"Vzz_1e21_V_per_m2": 18.1, "asymmetry": 0.26}, "F6": {"Vzz_1e21_V_per_m2": 21.6, "asymmetry": 0.02}, "F7": {"Vzz_1e21_V_per_m2": 21.1, "asymmetry": 0.03}}}, "ground_state": {"method": "r²SCAN+rVV10", "program": "dft", "energy_above_hull_meV_per_atom": 6, "magnetic_order": "none"}, "notes_on_the_results": {"notes": ["By Löwdin's projections, As's p orbital along the axis of Vzz holds 0.56 electrons, and the two across it 0.56 each on average. These counts move charge from anions to cations, so they compare only between sites with like neighbours, and to about 0.03 electron. In our tests an imbalance of under 0.2 electron followed the gradient poorly."]}, "run_times": {"this_property": ["r²SCAN+rVV10 single point with electric field gradients (19 atoms, 192 k-points): 11 s on 16 vCPUs (Intel Xeon).", "r²SCAN+rVV10 single point (19 atoms, 192 k-points): 15 s on 16 vCPUs (Intel Xeon).", "Together these used 6.9 vCPU-minutes."]}}